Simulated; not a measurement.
{"formula": "MgTaRu2", "space_group": "Fm-3m", "property": "plasma frequency and Fermi velocity", "method": {"name": "r²SCAN", "program": "The DFT code and BoltzTraP2 26.3.1", "known_error": "In our tests on 28 metals, its plasma frequencies missed the measured ones by 13% in the median and were mostly too high, most of all in the magnets Fe and FeSn, at 1.7 and 2.6 times the measured."}, "notes": ["BoltzTraP2 interpolated the bands from 120 irreducible k-points. The sums over the Fermi surface are at 300 K, without spin–orbit coupling. The plasma frequency is Drude's, unscreened. All electrons are taken to have one mean free path λ, which isn't calculated. Correlations that make electrons heavier are left out."], "structure": {"cell": {"a": 6.22}, "sites": [["Mg", "4a", 0, 0, 0], ["Ta", "4b", 0.5, 0.5, 0.5], ["Ru", "8c", 0.25, 0.25, 0.25]], "relaxed_in": "r²SCAN", "starting_structure": "a calculated one from the Materials Project"}, "values": {"plasma_frequency_eV": 5.02, "rms_fermi_velocity_1e5_m_per_s": 4.57, "resistivity_times_mean_free_path_1e-16_ohm_m2": 9.36}, "ground_state": {"method": "r²SCAN", "program": "dft", "energy_above_hull_meV_per_atom": 11, "magnetic_order": "none"}, "notes_on_the_results": {"notes": ["On their own k-mesh, these sums have 0.69 states per eV and atom at the Fermi level.", "The remaining notes are on the crystal's structure and ground state.", "The crystal lies 11 meV per atom above another structure of this formula, one from OQMD in space group P4/mmm."]}, "run_times": {"this_property": ["r²SCAN single point with band energies, 3 runs (4 atoms, 9×9×9 k-mesh): from 6 s (bands at 56 k-points) to 11 s (bands at 320 k-points) on 4 vCPUs (AMD EPYC), summing to 25 s.", "BoltzTraP2, band interpolation and Boltzmann transport, 2 runs (4 atoms, 3 bands): 6 s (120 irreducible k-points) and 8 s (56 irreducible k-points) on 4 vCPUs (AMD EPYC).", "Together these used 2.6 vCPU-minutes."]}}